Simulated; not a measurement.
{"property": "hyperfine couplings of a paramagnetic defect, as ESR and ENDOR would see them", "host": "β-Si₃N₄", "formula": "Si3N4", "defect": "Al on a site of Si next to a vacancy of N", "symbol": "Al_Si–v_N", "charge": -1, "spin_S": "1/2", "lies_on": "site 1 of N's 2 kinds (3 Si at a mean 1.73 Å in the crystal)", "method": "Every coupling is calculated by DFT, and not measured, in the plane-wave PAW program VASP 6.6.1 (a patched build), with the tensors as in Szász, Hornos, Marsman and Gali (Phys. Rev. B 88, 075202). Each is under its method's name: the screened hybrid HSE06; DD-PBE0, an unscreened hybrid with a share of 1/ε∞ = 0.248 of exact exchange (with ε∞ from r²SCAN in our DFT code); the meta-GGA r²SCAN; or the GGA PBEsol. With less exact exchange a trapped carrier tends to spread further. The cell has 168 sites, on r²SCAN's lattice from our DFT code, with the Γ point alone, a cutoff of 400 eV and the PAW files Al_GW, N and Si_GW. The starting structure and the spin came from an earlier search over sites, shapes and spins, in r²SCAN and HSE06 in our DFT code. HSE06 relaxed it at that spin, aiming at forces under 0.05 eV/Å. Each method was then made self-consistent at that one structure and spin, from HSE06's orbitals. The contact term includes VASP's perturbative term for the core's polarisation at N, which VASP finds with a GGA's potential in every method. It leaves out the frozen core's polarisation at Al and Si. The calculation is scalar-relativistic, with no spin–orbit coupling, and so has no g shift and no orbital term. It has no vibrations either. Nuclear spins, moments and abundances are from EasySpin's table, after Stone (IAEA INDC(NDS)-0658 and 0650).", "lab_check": "For nuclei other than transition-metal guests' own, the method passed its check against 73 measured couplings of 45 centres: HSE06's median error in a coupling's size was 7%, with 65 within 30%. DD-PBE0's was 7%, r²SCAN's 10% and PBEsol's 19%. HSE06's median error in 16 measured quadrupole couplings' sizes was 8%, and 58 of 71 centres had the point group of their source's model. Signs weren't checked, and many of the measured values were read from abstracts or from others' tables. Another 8 measured centres have no finished calculation.", "known_error": "In tests in HSE06 on a few centres, the largest coupling of the atom with the most spin changed by up to 7% in a cell twice as large (5 centres, in SiC, AlN, Si₃N₄ and HfO₂), by up to 3% with a higher cutoff and finer grids (9 centres), and by under 1% when relaxed further (10). In the first two of those tests, weaker couplings changed by up to 11% and 6%. All of those were at the Γ point. For five more centres in smaller cells of InGaZnO₄, In₂O₃ and ZnO, three of them at a mean-value point, the higher cutoff and finer grids changed none by over 4%. In narrower gaps the spin reaches further, and the errors are larger: for Se⁺ in Si, in PBEsol, 512 sites on a mesh changed the nearest Si's coupling by about 20%, and a weaker one by over a factor of two. Each PAW file was tested on a few small radicals or free ions, against all-electron X2C in PySCF in the same functional, with the coupling's operator by our own code. Each isotope below has VASP's error in a for the worst test with s-like spin, and for the worst with pure p or d spin, whose a comes from polarisation alone, where there was such a test. Those errors are percentages of the all-electron HSE06 value, and a positive one lies on the side away from zero. With p or d spin, much of r²SCAN's and PBEsol's difference from HSE06 in a is this error in the core's treatment, so b and the atoms' spins compare the functionals more fairly. The field gradients weren't tested in that way. Quadrupole couplings of B, Zn, Ga, Ge and In may be somewhat off. Searching 61 defects again, with three times the random moves, found a lower state at 7 of their 183 stable charges (4%).", "definitions": "Couplings are for H = S·A·I, with the state's whole spin S, and include the sign of the isotope's magnetic moment. The isotropic part a is the contact term. The axial part b is half of the dipolar principal value of largest size, so an axial tensor has a + 2b along its axis and a − b across it. At g = 2, 28.0 MHz splits a line by 1 mT. Vzz is the electric field gradient's principal value of largest size, and η is |Vxx − Vyy|/|Vzz|. In the methods other than HSE06, b and Vzz are from the principal values whose axes lie nearest to HSE06's. An atom's spin is the net spin, in electrons, of all the space that is nearer to it than to any other atom, so a vacancy's is shared among its neighbours. The parts by angular momentum are those within its PAW sphere, which misses much of a diffuse orbital and can take in some of a neighbour's. Places are in Å from the defect's middle. They and the axes are in the Cartesian frame of the primitive cell below. A small v is a vacancy.", "notes": ["The quadrupole coupling of Al may be somewhat too small, through its PAW file."], "structure_in_HSE06": {"in_words": "One Al lies 0.30 Å from a 4-fold site of Si, with 3 N at 1.87 to 1.89 Å. A 3-fold site of N is empty, 1.43 Å from the Al.", "atoms_as_element_x_y_z_spin": ["Al -0.11 -0.71 0.00 0.09", "Si -1.30 1.67 0.00 0.26", "Si 1.71 1.31 0.00 0.30", "N -0.96 -1.43 -1.51 0.01", "N -0.96 -1.43 1.50 0.01", "N 1.52 -1.66 0.00 0.03"]}, "spin_on_all_atoms_by_element": {"HSE06": {"Al": 0.09, "N": 0.29, "Si": 0.62}, "DD-PBE0": {"Al": 0.09, "N": 0.29, "Si": 0.62}, "r²SCAN": {"Al": 0.09, "N": 0.29, "Si": 0.62}, "PBEsol": {"Al": 0.09, "N": 0.3, "Si": 0.6}}, "isotopes": {"²⁷Al": {"I": "5/2", "γ/2π_MHz/T": 11.103, "Q_barn": 0.1466, "natural_abundance_percent": 100.0, "tests_on_radicals": {"with s-like spin": {"all_electron_a_in_HSE06_MHz": 640, "VASP's_error_percent": {"HSE06": -1, "r²SCAN": -5, "PBEsol": 0}}, "with pure p spin": {"all_electron_a_in_HSE06_MHz": -118, "VASP's_error_percent": {"HSE06": 4, "r²SCAN": 11, "PBEsol": -4}}, "VASP's_error_in_b_in_HSE06_percent": 0}}, "²⁹Si": {"I": "1/2", "γ/2π_MHz/T": -8.465, "natural_abundance_percent": 4.6832, "tests_on_radicals": {"with s-like spin": {"all_electron_a_in_HSE06_MHz": -416, "VASP's_error_percent": {"HSE06": 1, "r²SCAN": -5, "PBEsol": 2}}, "with pure p spin": {"all_electron_a_in_HSE06_MHz": -145, "VASP's_error_percent": {"HSE06": 3, "r²SCAN": -15, "PBEsol": 8}}, "VASP's_error_in_b_in_HSE06_percent": -1}}, "¹⁴N": {"I": "1", "γ/2π_MHz/T": 3.078, "Q_barn": 0.02044, "natural_abundance_percent": 99.632, "tests_on_radicals": {"with s-like spin": {"all_electron_a_in_HSE06_MHz": 127, "VASP's_error_percent": {"HSE06": 2, "r²SCAN": 13, "PBEsol": 5}}, "with pure p spin": {"all_electron_a_in_HSE06_MHz": 26.2, "VASP's_error_percent": {"HSE06": 6, "r²SCAN": 67, "PBEsol": 22}}, "VASP's_error_in_b_in_HSE06_percent": 3}}}, "about_the_shells": "No symmetry was imposed on the runs. The approximate point group has those of the crystal's operations that keep the nearby atoms within 0.07 Å (0.2 Å in a flexible network, if its bonds match), and the main spins and their couplings within 15%, in HSE06 or on a mesh if one was run. Spins and tensors are averaged over it, since the supercell and its k-point often have less symmetry than the defect. Where they split like nuclei by more than that, the group found is too low. A shell is the nuclei of one element that lie about as far from the defect's middle and whose principal values match within about 5% of the largest, by symmetry or by chance. Its values are their mean, and its place, neighbours and axis are those of one of them. Only the defect's own atoms, those with the most spin and the most strongly coupled are given, and none that lies nearly as close to the defect's image in the next cell. The values are for one frozen structure, whose spin can be gathered on fewer atoms than ESR finds. A real centre that hops or tunnels between like distortions shows their average, and one on another of the host's sites may differ.", "approximate_point_group": "Cs", "shells": [{"nucleus": "²⁷Al", "count": 1, "role": "the defect's own", "place_Å": "-0.11 -0.71 0.00", "from_the_nearest_atom_with_the_most_spin_Å": 2.72, "neighbours": "3 N at 1.87 to 1.89 Å", "spin_on_each_atom": {"HSE06": 0.089, "DD-PBE0": 0.089, "r²SCAN": 0.086, "PBEsol": 0.092}, "spin_in_its_sphere_in_HSE06": {"s": -0.005, "p": 0.009, "d": 0.016}, "isotropic_a_MHz": {"HSE06": -47.5, "DD-PBE0": -46.9, "r²SCAN": -45.4, "PBEsol": -20.7}, "axial_b_MHz": {"HSE06": 6.6, "DD-PBE0": 6.6, "r²SCAN": 6.73, "PBEsol": 6.2}, "principal_values_in_HSE06_MHz": [-55.0, -53.2, -34.3], "axis_of_b_in_HSE06": "0.96 -0.26 0.00", "quadrupole_coupling_eQVzz/h_MHz": {"HSE06": 3.12, "DD-PBE0": 3.12, "r²SCAN": 2.85, "PBEsol": 3.19}, "η_in_HSE06": 0.49}, {"nucleus": "²⁹Si", "count": 1, "role": "the one with the most spin in HSE06", "place_Å": "1.71 1.31 0.00", "neighbours": "3 N at 1.76 to 1.78 Å", "spin_on_each_atom": {"HSE06": 0.302, "DD-PBE0": 0.302, "r²SCAN": 0.304, "PBEsol": 0.279}, "spin_in_its_sphere_in_HSE06": {"s": 0.078, "p": 0.098, "d": 0.006}, "isotropic_a_MHz": {"HSE06": -731, "DD-PBE0": -732, "r²SCAN": -742, "PBEsol": -683}, "axial_b_MHz": {"HSE06": -34.4, "DD-PBE0": -34.5, "r²SCAN": -34.3, "PBEsol": -30.1}, "principal_values_in_HSE06_MHz": [-799, -696, -696], "axis_of_b_in_HSE06": "0.83 0.55 0.00"}, {"nucleus": "²⁹Si", "count": 1, "place_Å": "-1.30 1.67 0.00", "from_the_nearest_atom_with_the_most_spin_Å": 3.02, "neighbours": "3 N at 1.75 to 1.76 Å", "spin_on_each_atom": {"HSE06": 0.264, "DD-PBE0": 0.264, "r²SCAN": 0.263, "PBEsol": 0.25}, "spin_in_its_sphere_in_HSE06": {"s": 0.061, "p": 0.086, "d": 0.007}, "isotropic_a_MHz": {"HSE06": -571, "DD-PBE0": -572, "r²SCAN": -579, "PBEsol": -535}, "axial_b_MHz": {"HSE06": -31.1, "DD-PBE0": -31.2, "r²SCAN": -30.8, "PBEsol": -27.8}, "principal_values_in_HSE06_MHz": [-633, -542, -537], "axis_of_b_in_HSE06": "-0.61 0.79 0.00"}, {"nucleus": "¹⁴N", "count": 1, "place_Å": "-2.82 0.80 0.00", "from_the_nearest_atom_with_the_most_spin_Å": 4.55, "neighbours": "3 Si at 1.72 to 1.75 Å", "spin_on_each_atom": {"HSE06": 0.085, "DD-PBE0": 0.085, "r²SCAN": 0.087, "PBEsol": 0.085}, "spin_in_its_sphere_in_HSE06": {"s": 0.01, "p": 0.052}, "isotropic_a_MHz": {"HSE06": 30.2, "DD-PBE0": 30.2, "r²SCAN": 32.6, "PBEsol": 28.0}, "core's_part_of_a_in_HSE06_MHz": -3.7, "axial_b_MHz": {"HSE06": 4.21, "DD-PBE0": 4.22, "r²SCAN": 4.42, "PBEsol": 4.03}, "principal_values_in_HSE06_MHz": [38.6, 26.2, 25.8], "axis_of_b_in_HSE06": "0.96 -0.27 0.00", "quadrupole_coupling_eQVzz/h_MHz": {"HSE06": -2.15, "DD-PBE0": -2.16, "r²SCAN": -2.07, "PBEsol": -1.98}, "η_in_HSE06": 0.21}, {"nucleus": "¹⁴N", "count": 2, "place_Å": "2.60 0.97 1.47", "from_the_nearest_atom_with_the_most_spin_Å": 1.76, "neighbours": "3 Si at 1.72 to 1.76 Å", "spin_on_each_atom": {"HSE06": 0.043, "DD-PBE0": 0.043, "r²SCAN": 0.043, "PBEsol": 0.042}, "spin_in_its_sphere_in_HSE06": {"s": 0.005, "p": 0.025}, "isotropic_a_MHz": {"HSE06": 16.2, "DD-PBE0": 16.2, "r²SCAN": 17.6, "PBEsol": 15.0}, "core's_part_of_a_in_HSE06_MHz": -1.7, "axial_b_MHz": {"HSE06": 2.12, "DD-PBE0": 2.12, "r²SCAN": 2.16, "PBEsol": 1.96}, "principal_values_in_HSE06_MHz": [20.4, 14.2, 14.0], "axis_of_b_in_HSE06": "0.79 0.27 0.55", "quadrupole_coupling_eQVzz/h_MHz": {"HSE06": -2.31, "DD-PBE0": -2.31, "r²SCAN": -2.23, "PBEsol": -2.14}, "η_in_HSE06": 0.1}, {"nucleus": "¹⁴N", "count": 1, "place_Å": "1.52 -1.66 0.00", "from_the_nearest_atom_with_the_most_spin_Å": 2.98, "neighbours": "2 Si at 1.70 Å and 1 Al at 1.89 Å", "spin_on_each_atom": {"HSE06": 0.028, "DD-PBE0": 0.028, "r²SCAN": 0.029, "PBEsol": 0.028}, "spin_in_its_sphere_in_HSE06": {"s": 0.004, "p": 0.015}, "isotropic_a_MHz": {"HSE06": 10.8, "DD-PBE0": 10.8, "r²SCAN": 11.9, "PBEsol": 9.89}, "core's_part_of_a_in_HSE06_MHz": -0.93, "axial_b_MHz": {"HSE06": 1.25, "DD-PBE0": 1.25, "r²SCAN": 1.3, "PBEsol": 1.16}, "principal_values_in_HSE06_MHz": [13.3, 9.58, 9.5], "axis_of_b_in_HSE06": "-0.12 0.99 0.00", "quadrupole_coupling_eQVzz/h_MHz": {"HSE06": -2.01, "DD-PBE0": -2.02, "r²SCAN": -1.95, "PBEsol": -1.88}, "η_in_HSE06": 0.38}, {"nucleus": "¹⁴N", "count": 1, "place_Å": "1.52 3.08 0.00", "from_the_nearest_atom_with_the_most_spin_Å": 1.78, "neighbours": "3 Si at 1.74 to 1.78 Å", "spin_on_each_atom": {"HSE06": 0.015, "DD-PBE0": 0.015, "r²SCAN": 0.014, "PBEsol": 0.017}, "spin_in_its_sphere_in_HSE06": {"s": 0.003, "p": 0.009}, "isotropic_a_MHz": {"HSE06": 9.83, "DD-PBE0": 9.82, "r²SCAN": 9.64, "PBEsol": 10.8}, "core's_part_of_a_in_HSE06_MHz": -0.5, "axial_b_MHz": {"HSE06": 0.82, "DD-PBE0": 0.82, "r²SCAN": 0.76, "PBEsol": 0.82}, "principal_values_in_HSE06_MHz": [11.5, 9.08, 8.94], "axis_of_b_in_HSE06": "0.51 0.86 0.00", "quadrupole_coupling_eQVzz/h_MHz": {"HSE06": -2.44, "DD-PBE0": -2.44, "r²SCAN": -2.37, "PBEsol": -2.27}, "η_in_HSE06": 0.05}, {"nucleus": "¹⁴N", "count": 2, "place_Å": "-1.30 2.68 1.44", "from_the_nearest_atom_with_the_most_spin_Å": 3.6, "neighbours": "3 Si at 1.73 to 1.76 Å", "spin_on_each_atom": {"HSE06": 0.015, "DD-PBE0": 0.015, "r²SCAN": 0.014, "PBEsol": 0.016}, "spin_in_its_sphere_in_HSE06": {"s": 0.003, "p": 0.008}, "isotropic_a_MHz": {"HSE06": 8.73, "DD-PBE0": 8.72, "r²SCAN": 9.05, "PBEsol": 9.19}, "core's_part_of_a_in_HSE06_MHz": -0.45, "axial_b_MHz": {"HSE06": 0.8, "DD-PBE0": 0.81, "r²SCAN": 0.77, "PBEsol": 0.79}, "principal_values_in_HSE06_MHz": [10.3, 7.99, 7.85], "axis_of_b_in_HSE06": "-0.39 0.77 0.51", "quadrupole_coupling_eQVzz/h_MHz": {"HSE06": -2.36, "DD-PBE0": -2.36, "r²SCAN": -2.3, "PBEsol": -2.19}, "η_in_HSE06": 0.18}], "agreement_between_methods": {"about": "Each is against HSE06. The overlap is 1 − Σ|s − s′|/Σ(|s| + |s′|) over all atoms, and is 1 where their spins are the same. The counts and the mean are over the shells above that have a principal value of 5 MHz or more in HSE06, and the mean is of the changes' sizes, in the principal value whose axis lies nearest to that of HSE06's largest. DD-PBE0 has nearly HSE06's share of exact exchange in this host, so their agreement is little test.", "DD-PBE0": {"overlap_of_the_atoms'_spins": 1.0, "shells_with_the_same_sign_of_a": "8 of 8", "same_strongest_shell": true, "mean_change_in_the_largest_principal_value_percent": 0}, "r²SCAN": {"overlap_of_the_atoms'_spins": 0.99, "shells_with_the_same_sign_of_a": "8 of 8", "same_strongest_shell": true, "mean_change_in_the_largest_principal_value_percent": 4}, "PBEsol": {"overlap_of_the_atoms'_spins": 0.96, "shells_with_the_same_sign_of_a": "8 of 8", "same_strongest_shell": true, "mean_change_in_the_largest_principal_value_percent": 13}}, "host_crystal": {"space_group": "P6_3/m", "primitive_cell_Å": ["0.0000 0.0000 -2.9061", "3.8027 -6.5865 0.0000", "-7.6055 0.0000 0.0000"], "supercell_matrix": [[0, 2, 1], [0, 1, -1], [-4, -1, 0]], "nearest_image_Å": 13.2}, "run_times": ["a rough start in PBEsol or PBEsol+U, an HSE06 relaxation, and the couplings in HSE06 and then in the three other methods, in VASP (167 atoms): 3,799 s on 16 vCPUs (AMD EPYC)."]}